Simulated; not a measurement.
{"formula": "Be2TeSe", "space_group": "P-4m2", "property": "dielectric response", "method": {"name": "r²SCAN perturbation theory, at 0 K", "program": "dft", "known_error": "In our tests against measurements, in r²SCAN, electronic permittivities of main-group and closed-shell compounds were typically 4% too high (65 crystals), and static ones under 20 were 4% off (85, mostly measured at room temperature)."}, "notes": ["The indices and the reflectance, at normal incidence, hold well below the gap and above the vibrations, and the polarisability is by Clausius and Mossotti's relation. A single permittivity is a mean over directions, and the single index and the reflectance follow from the mean electronic permittivity. The principal indices are listed lowest first, and the birefringence is their spread.", "Tensors have x along a and y in the plane of a and b, and a Born tensor is that of the atom at its site's listed position, with a row for each direction of the field.", "The listed frequencies are harmonic, at Γ and transverse, with each degenerate set given once. Stability away from Γ wasn't calculated.", "The static permittivity is for a cell that keeps its shape, so it leaves out any part from a piezoelectric strain.", "The values leave out spin–orbit coupling.", "The remaining notes are on the crystal's structure and ground state.", "The gap in r²SCAN is typically 20 to 30% too narrow, by our tests.", "With spin–orbit coupling a gap in r²SCAN is usually too narrow, so it needn't be nearer the real one than the gap without."], "caution": "Some of these results are doubtful; see the notes after them.", "values": {"static_permittivity": 8.03, "electronic_permittivity": 6.28, "ionic_permittivity": 1.75, "refractive_index": 2.51, "principal_refractive_indices": [2.505, 2.507, 2.507], "birefringence": 0.003, "reflectance_below_the_gap": 0.185, "electronic_polarisability_Å3_per_formula_unit": 12.1, "static_permittivity_tensor": [[8.08, 0, 0], [0, 8.08, 0], [0, 0, 7.95]], "electronic_permittivity_tensor": [[6.29, 0, 0], [0, 6.29, 0], [0, 0, 6.27]], "born_charges_e": [{"site": "Be", "mean": 1.55, "tensor": [[1.66, 0, 0], [0, 1.43, 0], [0, 0, 1.57]]}, {"site": "Te", "mean": -1.32, "tensor": [[-1.23, 0, 0], [0, -1.23, 0], [0, 0, -1.49]]}, {"site": "Se", "mean": -1.79, "tensor": [[-1.86, 0, 0], [0, -1.86, 0], [0, 0, -1.65]]}], "infrared_active_frequencies_cm-1": [122, 190, 400, 471, 481], "permittivity_that_each_adds": [0.01, 0.0, 0.44, 0.55, 0.74], "other_optical_frequencies_cm-1": [567], "highest_polar_longitudinal_frequency_cm-1": 530}, "structure": {"cell": {"a": 3.834, "c": 5.407}, "sites": [["Be", "2g", 0, 0.5, 0.2705], ["Te", "1a", 0, 0, 0], ["Se", "1c", 0.5, 0.5, 0.5]], "relaxed_in": "r²SCAN", "starting_structure": "a calculated one from the Open Quantum Materials Database"}, "ground_state": {"method": "r²SCAN", "program": "dft", "energy_above_hull_meV_per_atom": 42, "magnetic_order": "none"}, "notes_on_the_results": {"notes": ["The k-mesh may be coarse for the vibrations. It wasn't refined further, since a small error in their forces would change the static permittivity by under 4%.", "Of the 1.75 that the ions add to the mean permittivity, 0.74 comes from the vibration at 481 cm⁻¹ (kinetic energy 94% Be), 0.55 from that at 471 cm⁻¹ (92% Be) and 0.44 from that at 400 cm⁻¹ (92% Be). The polar vibrations' mean frequency, weighted by what each adds and taken over inverse squares, is 453 cm⁻¹. That leaves out those under 400 cm⁻¹, which together add only 0.01.", "The lowest optical vibration's kinetic energy is 55% Se and 38% Te, and the highest one's 100% Be."]}, "run_times": {"this_property": ["r²SCAN DFPT Γ-point phonons, permittivity and Born charges with their ground state (4 atoms, 245 k-points, further k-points of its own for the field's response): 23 s on 4 vCPUs (AMD EPYC)."]}}